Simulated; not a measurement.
{"material": "amorphous Ti₀.₇Hf₀.₃O₂ on InP", "family": "amorphous insulators on silicon, germanium and other cubic channels", "design": {"channel": "InP", "host": "Ti", "guest": "Hf", "share": 0.3, "nitrogen": 0}, "what": "one periodic stack of amorphous Ti₀.₇Hf₀.₃O₂ and InP(001), with two interfaces", "formula": "Hf14In48Ti33O106P40", "method": "A stack is periodic, with two abrupt interfaces on InP(001), and has no native oxide, interlayer, hydrogen or fixed charge. Both of the channel's faces end in In. The insulator has just enough extra anions to take the electrons of the faces' cut bonds. The insulator was melted and quenched between the faces by the learned potential PET-MAD, with every mass set to 25 u, under restraints that keep the channel whole, its back bonds free of anions, the anions apart and the film unpolarised. Then r²SCAN relaxed it for up to about eight steps at one k-point, with the channel's inner planes held, and lined up the two sides by the potentials at their atoms. The insulator's edges are medians over 6 cells of the glass alone, which PET-MAD quenched and r²SCAN relaxed. They are from PBE0 with 1/ε∞ of exact exchange, in one snapshot of PET-MAD's zero-point and 300 K vibrations. The channel's edges are HSE06's at r²SCAN's lattice, with the valence edge raised as spin–orbit coupling raises r²SCAN's. The code is our DFT code, but for the channel's lattice and spin–orbit shift and the glass's ε∞, which are VASP's.", "check_against_measurements": {"summary": "This method failed its check, against internal photoemission from one group on 12 channels and photoemission from seven groups on silicon. Between channels, a change in the insulator's conduction edge over the channel's valence edge was 0.68 eV off (root mean square), where 0.5 was allowed and predicting no change gives 0.70. A change of insulator was 0.69 eV off for electrons, against 0.64, and 0.87 for holes, against 0.92. Without silica, both were about twice as far off as predicting no change. Against internal photoemission, the conduction edges of insulators other than silica lay 0.5 eV too low on silicon, on average, and 0.5 eV too high on germanium. Barriers for holes were 0.7 eV too high on average, and Al₂O₃'s and HfO₂'s on silicon 0.9 to 2.3 eV too high. Nine of the alloy channels weren't compared, SiGe among them. The channel's gap, which the barrier for electrons subtracts, is unchecked, as are the density, the permittivity and the bonds.", "properties": {}}, "caveats": ["The potential feels no long-range field, and it sets where the ions near the interface end up, and so the interface's dipole. Melting eight pairs again in r²SCAN moved their mean barriers by up to 0.7 eV, and the standard errors leave that out.", "A stack has a gap if r²SCAN gives it over 0.3 eV at its one k-point. The others are averaged in, and the mean is unsound if they are the majority.", "By our own rule, a cell is partly crystallised if its cations' strongest Bragg peak is over half a perfect crystal's. Glassy ones have 0.15 to 0.4 of it, and some lie between.", "The hybrid's gaps of these glasses can miss those of real films by about 2 eV either way. Silica's is 9.9 eV against a measured 8.9 (Afanas'ev and Stesmans, 2000)."], "this_stack": {"electron_barrier_ev": 1.395, "hole_barrier_ev": 2.194, "r2scan_gap_at_one_k_point_ev": 1.646}, "mean_of_all_stacks": {"electron_barrier_ev": 1.465, "hole_barrier_ev": 2.123, "percent_with_a_gap": 100.0}, "partly_crystallised": false, "strongest_bragg_peak_of_the_cations": 0.193, "mean_atom_of_the_channel_faces": {"bonds_to_insulator_anions": 2.438, "bonds_to_insulator_cations": 0.375, "bonds_along_the_face": 0.0, "share_with_under_four_bonds": 0.062}, "largest_force_left_ev_angstrom": 0.054, "quench_ps": 13.8, "structure_from_learned_potential": {"lattice_angstrom": [[11.81, 0.0, 0.0], [0.0, 11.81, 0.0], [0.0, 0.0, 32.553]], "sites_fractional": [["In", 0.0048, 0.0164, 0.4577], ["In", 0.2634, 0.2257, 0.4551], ["In", 0.0407, 0.526, 0.4408], ["In", 0.2609, 0.7436, 0.4504], ["In", 0.5179, 0.9765, 0.4578], ["In", 0.7088, 0.2459, 0.4497], ["In", 0.5457, 0.516, 0.4704], ["In", 0.7581, 0.7386, 0.448], ["P", 0.1401, 0.3631, 0.4097], ["P", 0.3942, 0.1149, 0.4091], ["P", 0.1229, 0.8769, 0.4086], ["P", 0.3925, 0.6172, 0.4119], ["P", 0.6113, 0.3906, 0.4069], ["P", 0.8757, 0.1385, 0.4113], ["P", 0.6351, 0.8676, 0.405], ["P", 0.8814, 0.6179, 0.404], ["In", 0.0015, 0.2516, 0.363], ["In", 0.2533, 0.0008, 0.3647], ["In", 0.0049, 0.7565, 0.3613], ["In", 0.2606, 0.5042, 0.3641], ["In", 0.497, 0.2506, 0.3625], ["In", 0.756, 0.0059, 0.3639], ["In", 0.4989, 0.7482, 0.3627], ["In", 0.7473, 0.4964, 0.361], ["P", 0.125, 0.125, 0.3174], ["P", 0.375, 0.375, 0.3174], ["P", 0.125, 0.625, 0.3174], ["P", 0.375, 0.875, 0.3174], ["P", 0.625, 0.125, 0.3174], ["P", 0.875, 0.375, 0.3174], ["P", 0.625, 0.625, 0.3174], ["P", 0.875, 0.875, 0.3174], ["In", 0.0, 0.0, 0.2721], ["In", 0.25, 0.25, 0.2721], ["In", 0.0, 0.5, 0.2721], ["In", 0.25, 0.75, 0.2721], ["In", 0.5, 0.0, 0.2721], ["In", 0.75, 0.25, 0.2721], ["In", 0.5, 0.5, 0.2721], ["In", 0.75, 0.75, 0.2721], ["P", 0.125, 0.375, 0.2267], ["P", 0.375, 0.125, 0.2267], ["P", 0.125, 0.875, 0.2267], ["P", 0.375, 0.625, 0.2267], ["P", 0.625, 0.375, 0.2267], ["P", 0.875, 0.125, 0.2267], ["P", 0.625, 0.875, 0.2267], ["P", 0.875, 0.625, 0.2267], ["In", 0.0, 0.25, 0.1814], ["In", 0.25, 0.0, 0.1814], ["In", 0.0, 0.75, 0.1814], ["In", 0.25, 0.5, 0.1814], ["In", 0.5, 0.25, 0.1814], ["In", 0.75, 0.0, 0.1814], ["In", 0.5, 0.75, 0.1814], ["In", 0.75, 0.5, 0.1814], ["P", 0.125, 0.125, 0.136], ["P", 0.375, 0.375, 0.136], ["P", 0.125, 0.625, 0.136], ["P", 0.375, 0.875, 0.136], ["P", 0.625, 0.125, 0.136], ["P", 0.875, 0.375, 0.136], ["P", 0.625, 0.625, 0.136], ["P", 0.875, 0.875, 0.136], ["In", 0.9991, 0.9983, 0.088], ["In", 0.2474, 0.2555, 0.0911], ["In", 0.0038, 0.4972, 0.0881], ["In", 0.2518, 0.7516, 0.0875], ["In", 0.499, 0.9978, 0.0913], ["In", 0.7541, 0.2488, 0.0897], ["In", 0.4998, 0.5004, 0.0883], ["In", 0.7545, 0.7473, 0.0901], ["P", 0.1427, 0.3848, 0.0417], ["P", 0.3685, 0.123, 0.0484], ["P", 0.1246, 0.8768, 0.0385], ["P", 0.3897, 0.637, 0.0408], ["P", 0.6333, 0.3765, 0.0434], ["P", 0.8715, 0.1225, 0.0414], ["P", 0.6302, 0.8786, 0.047], ["P", 0.879, 0.6258, 0.0445], ["In", 0.0105, 0.2508, 0.0031], ["In", 0.2371, 0.0246, 0.9971], ["In", 0.993, 0.75, 0.9929], ["In", 0.2468, 0.5431, 0.9935], ["In", 0.5047, 0.2394, 0.0068], ["In", 0.7279, 0.0079, 0.9953], ["In", 0.5369, 0.756, 0.9934], ["In", 0.7554, 0.5074, 0.9971], ["O", 0.002, 0.7285, 0.5617], ["O", 0.2783, 0.7463, 0.5167], ["O", 0.8743, 0.2555, 0.9188], ["O", 0.7091, 0.2672, 0.8633], ["O", 0.4738, 0.069, 0.8174], ["Ti", 0.7238, 0.0281, 0.5236], ["O", 0.8486, 0.1311, 0.742], ["O", 0.5087, 0.7555, 0.5567], ["O", 0.0519, 0.8197, 0.6647], ["O", 0.6189, 0.4843, 0.6461], ["O", 0.7515, 0.401, 0.5773], ["O", 0.3881, 0.6668, 0.7396], ["O", 0.2723, 0.0749, 0.8557], ["O", 0.2434, 0.7145, 0.5929], ["O", 0.8087, 0.0269, 0.9358], ["O", 0.5016, 0.8217, 0.7719], ["O", 0.3446, 0.4408, 0.8701], ["O", 0.0731, 0.6036, 0.7725], ["O", 0.1165, 0.6389, 0.4774], ["Ti", 0.6502, 0.3118, 0.5512], ["O", 0.2083, 0.9372, 0.6312], ["Ti", 0.4133, 0.3311, 0.9159], ["O", 0.8262, 0.9333, 0.8003], ["O", 0.6489, 0.3621, 0.4979], ["O", 0.6938, 0.7092, 0.7875], ["O", 0.6331, 0.8757, 0.8371], ["Ti", 0.332, 0.1684, 0.8096], ["Hf", 0.6774, 0.7656, 0.5389], ["Ti", 0.822, 0.1844, 0.6927], ["Hf", 0.6462, 0.5815, 0.9052], ["O", 0.4942, 0.4236, 0.74], ["O", 0.6323, 0.0709, 0.8864], ["O", 0.0241, 0.7697, 0.9266], ["O", 0.4208, 0.5524, 0.5911], ["O", 0.7202, 0.6474, 0.581], ["Ti", 0.2618, 0.1191, 0.7215], ["Ti", 0.1986, 0.2654, 0.6285], ["Ti", 0.8227, 0.1008, 0.7966], ["O", 0.0987, 0.3807, 0.6294], ["O", 0.7001, 0.2932, 0.6994], ["Hf", 0.1832, 0.1362, 0.9096], ["O", 0.1019, 0.8893, 0.8195], ["O", 0.2454, 0.2844, 0.8211], ["O", 0.4851, 0.2954, 0.8258], ["O", 0.8798, 0.8658, 0.8708], ["O", 0.0873, 0.2348, 0.8681], ["O", 0.0994, 0.5905, 0.8653], ["O", 0.8808, 0.6693, 0.723], ["O", 0.4175, 0.8412, 0.9562], ["O", 0.4844, 0.3313, 0.6726], ["O", 0.665, 0.553, 0.7333], ["Ti", 0.113, 0.4431, 0.7534], ["Ti", 0.2366, 0.9176, 0.851], ["O", 0.1786, 0.8229, 0.7454], ["O", 0.5366, 0.4344, 0.9005], ["Ti", 0.9154, 0.4024, 0.9272], ["O", 0.1999, 0.5066, 0.5474], ["O", 0.0666, 0.4229, 0.9179], ["O", 0.7352, 0.716, 0.8853], ["O", 0.0908, 0.9953, 0.8876], ["O", 0.1002, 0.2912, 0.7502], ["O", 0.2728, 0.2406, 0.6814], ["O", 0.0235, 0.4798, 0.7099], ["O", 0.4204, 0.5488, 0.5146], ["O", 0.9206, 0.2863, 0.674], ["O", 0.2588, 0.4626, 0.731], ["Ti", 0.2046, 0.7844, 0.6429], ["Hf", 0.5418, 0.6451, 0.7676], ["O", 0.8361, 0.8259, 0.9779], ["Ti", 0.4584, 0.4323, 0.6258], ["O", 0.3347, 0.3177, 0.4999], ["O", 0.3263, 0.3572, 0.6087], ["O", 0.3244, 0.8856, 0.8052], ["O", 0.4154, 0.3513, 0.9695], ["O", 0.8294, 0.778, 0.5039], ["O", 0.8979, 0.4623, 0.8642], ["O", 0.3821, 0.52, 0.6673], ["O", 0.8739, 0.0151, 0.5048], ["Ti", 0.085, 0.9536, 0.7626], ["O", 0.2899, 0.6356, 0.9346], ["Ti", 0.7865, 0.1422, 0.8984], ["Hf", 0.7792, 0.8495, 0.9232], ["Hf", 0.0409, 0.7216, 0.7218], ["O", 0.4701, 0.192, 0.9008], ["O", 0.7808, 0.4954, 0.9323], ["Hf", 0.174, 0.3958, 0.8709], ["O", 0.9763, 0.8824, 0.7375], ["O", 0.3675, 0.2237, 0.7506], ["O", 0.4729, 0.5669, 0.812], ["Ti", 0.7955, 0.3928, 0.8335], ["Ti", 0.9829, 0.9663, 0.8504], ["O", 0.1661, 0.0881, 0.4775], ["O", 0.6517, 0.0966, 0.4737], ["Ti", 0.2271, 0.9535, 0.5026], ["O", 0.6245, 0.8955, 0.9417], ["Ti", 0.6112, 0.4136, 0.7005], ["O", 0.768, 0.9061, 0.5632], ["O", 0.1559, 0.6439, 0.681], ["O", 0.5153, 0.3582, 0.5728], ["O", 0.8565, 0.4786, 0.7865], ["Ti", 0.8005, 0.6094, 0.7633], ["O", 0.6151, 0.9134, 0.5088], ["O", 0.8774, 0.5169, 0.6374], ["O", 0.2072, 0.1923, 0.5788], ["O", 0.6785, 0.1332, 0.8021], ["O", 0.3472, 0.9141, 0.4684], ["O", 0.5741, 0.0999, 0.9744], ["Ti", 0.743, 0.5229, 0.6111], ["Hf", 0.4964, 0.0169, 0.9263], ["O", 0.8692, 0.0583, 0.6638], ["O", 0.2345, 0.792, 0.886], ["Ti", 0.98, 0.4214, 0.6615], ["Hf", 0.9353, 0.8753, 0.5449], ["Ti", 0.2994, 0.6035, 0.6989], ["O", 0.1082, 0.1288, 0.6397], ["O", 0.4253, 0.9025, 0.8768], ["Hf", 0.3482, 0.8434, 0.7413], ["O", 0.0767, 0.8956, 0.5054], ["O", 0.078, 0.4193, 0.8138], ["Hf", 0.0559, 0.2334, 0.8066], ["Hf", 0.0228, 0.9923, 0.6626], ["O", 0.0185, 0.9785, 0.5885], ["O", 0.6308, 0.6261, 0.9663], ["O", 0.221, 0.0914, 0.7776], ["O", 0.2573, 0.2892, 0.9123], ["O", 0.6934, 0.1608, 0.5513], ["Ti", 0.1327, 0.6757, 0.9147], ["Ti", 0.9921, 0.5681, 0.8235], ["O", 0.8861, 0.262, 0.8088], ["O", 0.4991, 0.6718, 0.8948], ["Ti", 0.3904, 0.6721, 0.5558], ["O", 0.1013, 0.616, 0.9703], ["O", 0.3193, 0.0496, 0.94], ["O", 0.1158, 0.0416, 0.7131], ["Ti", 0.4898, 0.9148, 0.8238], ["O", 0.6418, 0.6571, 0.487], ["Hf", 0.3413, 0.4165, 0.5469], ["Ti", 0.1623, 0.044, 0.5916], ["Ti", 0.5854, 0.1789, 0.8467], ["O", 0.3244, 0.7719, 0.6786], ["O", 0.8717, 0.0867, 0.8573], ["Ti", 0.3817, 0.7518, 0.9121], ["Ti", 0.4913, 0.4436, 0.8448], ["Hf", 0.1414, 0.6615, 0.5407], ["O", 0.3508, 0.9987, 0.715], ["O", 0.1156, 0.1391, 0.9675], ["O", 0.2673, 0.9902, 0.5518], ["O", 0.0058, 0.0669, 0.7985], ["O", 0.6666, 0.4831, 0.8423], ["O", 0.9115, 0.3898, 0.9833], ["Ti", 0.3764, 0.3479, 0.7167], ["O", 0.8911, 0.6831, 0.8123], ["Ti", 0.772, 0.8104, 0.8272]]}, "structure_after_r2scan": {"lattice_angstrom": [[11.81, 0.0, 0.0], [0.0, 11.81, 0.0], [0.0, 0.0, 32.553]], "sites_fractional": [["In", 0.9917, 0.0161, 0.4577], ["In", 0.2558, 0.2299, 0.4547], ["In", 0.0334, 0.5247, 0.4431], ["In", 0.2531, 0.7433, 0.454], ["In", 0.5084, 0.9732, 0.4595], ["In", 0.6968, 0.2422, 0.451], ["In", 0.5361, 0.5129, 0.4716], ["In", 0.7506, 0.7346, 0.4501], ["P", 0.1352, 0.3654, 0.4098], ["P", 0.3887, 0.1142, 0.4106], ["P", 0.1171, 0.8763, 0.4104], ["P", 0.3869, 0.6175, 0.4146], ["P", 0.6067, 0.3904, 0.4077], ["P", 0.8673, 0.1403, 0.412], ["P", 0.6295, 0.8663, 0.407], ["P", 0.8768, 0.6179, 0.4051], ["In", 0.9986, 0.2499, 0.3632], ["In", 0.2497, 0.998, 0.3652], ["In", 0.0029, 0.7545, 0.3619], ["In", 0.2592, 0.5042, 0.3645], ["In", 0.4943, 0.2478, 0.3628], ["In", 0.7519, 0.0025, 0.3644], ["In", 0.496, 0.7453, 0.3636], ["In", 0.7456, 0.4945, 0.3613], ["P", 0.125, 0.125, 0.3174], ["P", 0.375, 0.375, 0.3174], ["P", 0.125, 0.625, 0.3174], ["P", 0.375, 0.875, 0.3174], ["P", 0.625, 0.125, 0.3174], ["P", 0.875, 0.375, 0.3174], ["P", 0.625, 0.625, 0.3174], ["P", 0.875, 0.875, 0.3174], ["In", 0.0, 0.0, 0.2721], ["In", 0.25, 0.25, 0.2721], ["In", 0.0, 0.5, 0.2721], ["In", 0.25, 0.75, 0.2721], ["In", 0.5, 0.0, 0.2721], ["In", 0.75, 0.25, 0.2721], ["In", 0.5, 0.5, 0.2721], ["In", 0.75, 0.75, 0.2721], ["P", 0.125, 0.375, 0.2267], ["P", 0.375, 0.125, 0.2267], ["P", 0.125, 0.875, 0.2267], ["P", 0.375, 0.625, 0.2267], ["P", 0.625, 0.375, 0.2267], ["P", 0.875, 0.125, 0.2267], ["P", 0.625, 0.875, 0.2267], ["P", 0.875, 0.625, 0.2267], ["In", 0.0, 0.25, 0.1814], ["In", 0.25, 0.0, 0.1814], ["In", 0.0, 0.75, 0.1814], ["In", 0.25, 0.5, 0.1814], ["In", 0.5, 0.25, 0.1814], ["In", 0.75, 0.0, 0.1814], ["In", 0.5, 0.75, 0.1814], ["In", 0.75, 0.5, 0.1814], ["P", 0.125, 0.125, 0.136], ["P", 0.375, 0.375, 0.136], ["P", 0.125, 0.625, 0.136], ["P", 0.375, 0.875, 0.136], ["P", 0.625, 0.125, 0.136], ["P", 0.875, 0.375, 0.136], ["P", 0.625, 0.625, 0.136], ["P", 0.875, 0.875, 0.136], ["In", 0.9979, 0.9984, 0.0883], ["In", 0.2463, 0.2554, 0.0916], ["In", 0.0046, 0.495, 0.0887], ["In", 0.2516, 0.7507, 0.0876], ["In", 0.4979, 0.9986, 0.0917], ["In", 0.7515, 0.2509, 0.09], ["In", 0.4977, 0.502, 0.0886], ["In", 0.7543, 0.7476, 0.0908], ["P", 0.1397, 0.381, 0.0419], ["P", 0.3635, 0.1205, 0.0491], ["P", 0.1209, 0.8732, 0.0397], ["P", 0.3862, 0.6352, 0.0408], ["P", 0.6288, 0.3771, 0.0436], ["P", 0.8683, 0.1234, 0.0426], ["P", 0.6268, 0.8759, 0.0485], ["P", 0.879, 0.6241, 0.0466], ["In", 0.0051, 0.2499, 0.003], ["In", 0.2308, 0.0209, 0.9987], ["In", 0.9936, 0.7425, 0.9943], ["In", 0.2468, 0.5314, 0.9942], ["In", 0.493, 0.2445, 0.0082], ["In", 0.7152, 0.016, 0.9993], ["In", 0.5311, 0.7565, 0.994], ["In", 0.7535, 0.5102, 0.9992], ["O", 0.997, 0.729, 0.5641], ["O", 0.2755, 0.7308, 0.5202], ["O", 0.8666, 0.245, 0.9267], ["O", 0.7043, 0.2608, 0.8685], ["O", 0.463, 0.069, 0.8215], ["Ti", 0.713, 0.0239, 0.5251], ["O", 0.8273, 0.1165, 0.7442], ["O", 0.5021, 0.7483, 0.5599], ["O", 0.0411, 0.8133, 0.6673], ["O", 0.6092, 0.4726, 0.6487], ["O", 0.7382, 0.3934, 0.5785], ["O", 0.3674, 0.6606, 0.7464], ["O", 0.2616, 0.0664, 0.858], ["O", 0.2327, 0.7087, 0.5969], ["O", 0.7969, 0.0192, 0.9407], ["O", 0.4879, 0.8199, 0.7741], ["O", 0.3342, 0.436, 0.8725], ["O", 0.0627, 0.5955, 0.7747], ["O", 0.1084, 0.6372, 0.4807], ["Ti", 0.6349, 0.3041, 0.5533], ["O", 0.199, 0.9332, 0.6345], ["Ti", 0.3997, 0.3294, 0.9179], ["O", 0.8238, 0.9252, 0.8079], ["O", 0.632, 0.353, 0.5005], ["O", 0.6825, 0.7041, 0.7906], ["O", 0.6232, 0.8732, 0.8383], ["Ti", 0.3178, 0.1564, 0.8116], ["Hf", 0.6685, 0.7604, 0.5411], ["Ti", 0.8056, 0.1746, 0.6955], ["Hf", 0.6394, 0.5757, 0.9079], ["O", 0.4834, 0.4045, 0.7456], ["O", 0.6228, 0.0671, 0.8911], ["O", 0.039, 0.7731, 0.9307], ["O", 0.408, 0.547, 0.5953], ["O", 0.7102, 0.6419, 0.5842], ["Ti", 0.2357, 0.1141, 0.7245], ["Ti", 0.1864, 0.2583, 0.632], ["Ti", 0.8138, 0.0949, 0.7998], ["O", 0.0802, 0.3695, 0.6317], ["O", 0.6848, 0.2851, 0.7034], ["Hf", 0.1711, 0.1288, 0.9107], ["O", 0.0832, 0.8779, 0.8212], ["O", 0.2397, 0.2772, 0.8244], ["O", 0.4859, 0.2968, 0.8302], ["O", 0.8702, 0.8558, 0.8769], ["O", 0.0765, 0.2272, 0.8691], ["O", 0.0898, 0.5775, 0.8679], ["O", 0.8679, 0.655, 0.7262], ["O", 0.4035, 0.843, 0.9593], ["O", 0.4692, 0.3249, 0.6763], ["O", 0.6477, 0.5462, 0.7374], ["Ti", 0.1042, 0.436, 0.7544], ["Ti", 0.2136, 0.9104, 0.8522], ["O", 0.1607, 0.8142, 0.748], ["O", 0.525, 0.4344, 0.9042], ["Ti", 0.9074, 0.3952, 0.9299], ["O", 0.1913, 0.4999, 0.5513], ["O", 0.0589, 0.4083, 0.9212], ["O", 0.7215, 0.7134, 0.8863], ["O", 0.0822, 0.9858, 0.8879], ["O", 0.0921, 0.2842, 0.7508], ["O", 0.2568, 0.2326, 0.6849], ["O", 0.015, 0.4766, 0.711], ["O", 0.4171, 0.5367, 0.519], ["O", 0.909, 0.2782, 0.6821], ["O", 0.2499, 0.4553, 0.7323], ["Ti", 0.1939, 0.7782, 0.6457], ["Hf", 0.5295, 0.646, 0.77], ["O", 0.8325, 0.8026, 0.9772], ["Ti", 0.447, 0.4284, 0.629], ["O", 0.3206, 0.3085, 0.5041], ["O", 0.3115, 0.357, 0.6144], ["O", 0.311, 0.8876, 0.8073], ["O", 0.3965, 0.3565, 0.9719], ["O", 0.8224, 0.7722, 0.5063], ["O", 0.8918, 0.4479, 0.8663], ["O", 0.3922, 0.5248, 0.6734], ["O", 0.8633, 0.0129, 0.5066], ["Ti", 0.0607, 0.9404, 0.7641], ["O", 0.2846, 0.6358, 0.9372], ["Ti", 0.7777, 0.137, 0.9029], ["Hf", 0.7634, 0.8449, 0.9274], ["Hf", 0.0283, 0.7094, 0.7228], ["O", 0.4616, 0.1919, 0.9047], ["O", 0.7758, 0.4933, 0.9343], ["Hf", 0.1631, 0.3884, 0.8723], ["O", 0.9544, 0.8626, 0.7413], ["O", 0.3511, 0.2114, 0.7539], ["O", 0.4712, 0.5703, 0.8165], ["Ti", 0.7871, 0.3832, 0.8358], ["Ti", 0.9643, 0.9558, 0.8526], ["O", 0.1523, 0.0964, 0.4781], ["O", 0.6424, 0.0931, 0.476], ["Ti", 0.211, 0.964, 0.5015], ["O", 0.6103, 0.8913, 0.9477], ["Ti", 0.5955, 0.4044, 0.7038], ["O", 0.7595, 0.9006, 0.5652], ["O", 0.1491, 0.6372, 0.6829], ["O", 0.501, 0.3503, 0.5768], ["O", 0.8455, 0.4689, 0.789], ["Ti", 0.7859, 0.5994, 0.7665], ["O", 0.6056, 0.9084, 0.5109], ["O", 0.86, 0.5054, 0.6413], ["O", 0.2058, 0.1842, 0.5835], ["O", 0.6698, 0.126, 0.8078], ["O", 0.3349, 0.9123, 0.472], ["O", 0.563, 0.101, 0.9776], ["Ti", 0.7292, 0.5141, 0.6127], ["Hf", 0.4853, 0.0137, 0.9297], ["O", 0.8545, 0.0519, 0.6656], ["O", 0.231, 0.7842, 0.885], ["Ti", 0.9646, 0.411, 0.6645], ["Hf", 0.926, 0.8715, 0.5456], ["Ti", 0.2942, 0.602, 0.7013], ["O", 0.0945, 0.1236, 0.6424], ["O", 0.4245, 0.8998, 0.8801], ["Hf", 0.3308, 0.8384, 0.7452], ["O", 0.0655, 0.8992, 0.5061], ["O", 0.0699, 0.4096, 0.8147], ["Hf", 0.0519, 0.2212, 0.8072], ["Hf", 0.0074, 0.986, 0.6616], ["O", 0.008, 0.9722, 0.5923], ["O", 0.6289, 0.6248, 0.9689], ["O", 0.1939, 0.0934, 0.7817], ["O", 0.2465, 0.2819, 0.9137], ["O", 0.6799, 0.1544, 0.5544], ["Ti", 0.1313, 0.6667, 0.9171], ["Ti", 0.9838, 0.5584, 0.8252], ["O", 0.8784, 0.2496, 0.8108], ["O", 0.4938, 0.6715, 0.9014], ["Ti", 0.385, 0.6631, 0.5574], ["O", 0.0975, 0.6036, 0.9715], ["O", 0.3098, 0.0475, 0.9415], ["O", 0.0918, 0.0309, 0.7158], ["Ti", 0.4791, 0.9132, 0.8263], ["O", 0.6353, 0.6519, 0.4899], ["Hf", 0.3312, 0.4077, 0.5504], ["Ti", 0.1552, 0.0363, 0.5942], ["Ti", 0.5768, 0.1757, 0.8513], ["O", 0.3141, 0.7678, 0.6827], ["O", 0.8633, 0.0809, 0.8625], ["Ti", 0.3749, 0.7542, 0.9143], ["Ti", 0.4842, 0.4427, 0.8482], ["Hf", 0.1344, 0.6545, 0.5437], ["O", 0.3259, 0.9946, 0.7203], ["O", 0.107, 0.1327, 0.9691], ["O", 0.2505, 0.9851, 0.5524], ["O", 0.9899, 0.0582, 0.8004], ["O", 0.6616, 0.4766, 0.8474], ["O", 0.9052, 0.3921, 0.9862], ["Ti", 0.3643, 0.3373, 0.7208], ["O", 0.8788, 0.6708, 0.8167], ["Ti", 0.7598, 0.7988, 0.8321]]}, "definitions": "The barrier for holes is the channel's valence edge less the insulator's, and that for electrons is the insulator's conduction edge less the channel's. By our own rule, the glass's valence edge passes over one filled level for every 20 anions, which in oxides usually puts it 0.2 to 0.7 eV under the highest, and with nitrogen can put it further. Its conduction edge passes over up to as many empty levels that are spread over fewer than ten atoms.", "run_times": ["r²SCAN and HSE06 on the channel's crystal in our DFT code (8 atoms): 28 s on 16 vCPUs (AMD EPYC).", "melt, quench and vibrations of the glass with PET-MAD, 6 runs (102 atoms): 1,561 to 2,541 s each on 4 vCPUs (AMD EPYC).", "r²SCAN relaxation of the glass in our DFT code, 6 runs (102 atoms): 176 to 588 s each on 16 vCPUs (AMD EPYC).", "levels of the glass in our DFT code, once with HSE06 and twice with dielectric-dependent PBE0, 6 runs (102 atoms): 340 to 670 s each on 16 vCPUs (AMD EPYC).", "melt and quench of the insulator on the channel with PET-MAD, 10 runs (241 atoms): 702 to 1,224 s each on 16 vCPUs (AMD EPYC, Intel Xeon).", "r²SCAN relaxation of the stack in our DFT code, 10 runs (241 atoms): 287 to 960 s each on 16 vCPUs (AMD EPYC, Intel Xeon)."]}